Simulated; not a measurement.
{"formula": "Rb3CrH6", "space_group": "Fm-3m", "property": "band gap", "method": {"name": "HSE06, without phonons or spin–orbit coupling", "program": "dft", "known_error": "In our tests on 44 magnetic insulators of 3d metals, HSE06 missed the measured gap, mostly an edge of absorption, by 0.7 eV on average, and was usually too wide."}, "notes": ["Whether the gap is direct is judged in the zone of the magnetic cell, which is twice as large as the crystal's primitive cell and folds its bands.", "HSE06 can open a false gap in a magnetic chalcogenide, pnictide or intermetallic compound of V, Cr, Fe, Co or Ni that is really a metal, or make a real gap far too wide: in one of our tests three times the measured one.", "Excitations within a partly filled d shell can absorb light far below this gap.", "The remaining notes are on the crystal's structure and ground state.", "r²SCAN can choose the wrong magnetic order, or give one to a crystal that really has none."], "values": {"band_gap_eV": 4.85, "gap_type": "direct", "least_direct_gap_eV": 4.85}, "structure": {"cell": {"a": 8.828}, "sites": [["Rb", "4a", 0, 0, 0], ["Rb", "8c", 0.25, 0.25, 0.25], ["Cr", "4b", 0.5, 0.5, 0.5], ["H", "24e", 0.3026, 0, 0]], "relaxed_in": "r²SCAN", "starting_structure": "a calculated one from the Alexandria database"}, "ground_state": {"method": "r²SCAN", "program": "dft", "energy_above_hull_meV_per_atom": 0, "band_gap_eV": 3.21, "magnetic_order": "antiferromagnetic"}, "run_times": {"this_property": ["HSE06 single point with band energies (20 atoms, 25 k-points, bands at 5 k-points, spin-polarised): 22 s on 16 vCPUs (AMD EPYC)."]}}